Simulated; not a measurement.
{"formula": "BaTa4S8", "space_group": "P-1", "property": "electric field gradients and quadrupole couplings", "method": {"name": "r²SCAN+rVV10", "program": "dft", "known_error": "In our tests on 74 crystals, 83 quadrupole couplings of various elements lay typically 10% from the measured ones, and within 25% four times in five, though small ones can be far off."}, "notes": ["The gradients are for atoms at rest. Vzz is the tensor's principal value of largest size. A coupling is the size of eQVzz/h, for the isotope's tabulated quadrupole moment Q (Stone, IAEA, INDC(NDS)-0833, 2021). A site's number counts its element's sites in the structure's order.", "Spin–orbit coupling is left out, which can move the gradients at and beside Ta. In our tests it moved some heavy elements' by next to nothing, and Bi's in Bi₂Se₃ by over half."], "caution": "Some of these results are doubtful; see the notes after them.", "structure": {"cell": {"a": 5.821, "b": 6.714, "c": 13.909, "alpha": 83.06, "beta": 85.65, "gamma": 90}, "sites": [["Ba", "2i", 0.1961, 0.2488, 0.0044], ["Ta", "2i", 0.2103, 0.8208, 0.7157], ["Ta", "2i", 0.2179, 0.3211, 0.7163], ["Ta", "2i", 0.2884, 0.4257, 0.2833], ["Ta", "2i", 0.288, 0.9328, 0.2834], ["S", "2i", 0.0275, 0.045, 0.8303], ["S", "2i", 0.0272, 0.5396, 0.8304], ["S", "2i", 0.0655, 0.1, 0.6067], ["S", "2i", 0.0651, 0.5966, 0.6068], ["S", "2i", 0.4303, 0.6518, 0.393], ["S", "2i", 0.4367, 0.1516, 0.394], ["S", "2i", 0.4647, 0.7077, 0.17], ["S", "2i", 0.4874, 0.2076, 0.1696]], "relaxed_in": "r²SCAN+rVV10", "starting_structure": "a guess, made by putting other elements into another crystal's structure, and relaxing or resizing it with learned potentials"}, "values": {"sites": {"Ba": {"Vzz_1e21_V_per_m2": -18.5, "asymmetry": 0.4, "isotope": "137Ba", "quadrupole_coupling_size_MHz": 105, "highest_NQR_line_MHz": 54.1}, "Ta1": {"Vzz_1e21_V_per_m2": -8.42, "asymmetry": 0.04, "isotope": "181Ta", "quadrupole_coupling_size_MHz": 646, "highest_NQR_line_MHz": 138}, "Ta2": {"Vzz_1e21_V_per_m2": -8.34, "asymmetry": 0.07, "isotope": "181Ta", "quadrupole_coupling_size_MHz": 640, "highest_NQR_line_MHz": 137}, "Ta3": {"Vzz_1e21_V_per_m2": -7.86, "asymmetry": 0.39, "isotope": "181Ta", "quadrupole_coupling_size_MHz": 602, "highest_NQR_line_MHz": 127}, "Ta4": {"Vzz_1e21_V_per_m2": -7.83, "asymmetry": 0.4, "isotope": "181Ta", "quadrupole_coupling_size_MHz": 600, "highest_NQR_line_MHz": 127}, "S1": {"Vzz_1e21_V_per_m2": 0.69, "asymmetry": 0.83, "Vzz_axis": "at 50° to its shortest bond (to Ta)", "isotope": "33S", "quadrupole_coupling_size_MHz": 1.15, "highest_NQR_line_MHz": 0.639}, "S2": {"Vzz_1e21_V_per_m2": 0.68, "asymmetry": 0.83, "Vzz_axis": "at 50° to its shortest bond (to Ta)", "isotope": "33S", "quadrupole_coupling_size_MHz": 1.14, "highest_NQR_line_MHz": 0.631}, "S3": {"Vzz_1e21_V_per_m2": -2.75, "asymmetry": 0.1, "Vzz_axis": "at 49° to its shortest bond (to Ta)", "isotope": "33S", "quadrupole_coupling_size_MHz": 4.62, "highest_NQR_line_MHz": 2.31}, "S4": {"Vzz_1e21_V_per_m2": -2.67, "asymmetry": 0.11, "Vzz_axis": "at 49° to its shortest bond (to Ta)", "isotope": "33S", "quadrupole_coupling_size_MHz": 4.48, "highest_NQR_line_MHz": 2.25}, "S5": {"Vzz_1e21_V_per_m2": -3.04, "asymmetry": 0.2, "Vzz_axis": "at 50° to its shortest bond (to Ta)", "isotope": "33S", "quadrupole_coupling_size_MHz": 5.09, "highest_NQR_line_MHz": 2.56}, "S6": {"Vzz_1e21_V_per_m2": -2.53, "asymmetry": 0.09, "Vzz_axis": "at 51° to its shortest bond (to Ta)", "isotope": "33S", "quadrupole_coupling_size_MHz": 4.25, "highest_NQR_line_MHz": 2.13}, "S7": {"Vzz_1e21_V_per_m2": -1.92, "asymmetry": 0.4, "Vzz_axis": "at 45° to its shortest bond (to Ta)", "isotope": "33S", "quadrupole_coupling_size_MHz": 3.22, "highest_NQR_line_MHz": 1.65}, "S8": {"Vzz_1e21_V_per_m2": -1.88, "asymmetry": 0.09, "Vzz_axis": "at 29° to its shortest bond (to Ta)", "isotope": "33S", "quadrupole_coupling_size_MHz": 3.16, "highest_NQR_line_MHz": 1.58}}}, "ground_state": {"method": "r²SCAN+rVV10", "program": "dft", "energy_above_hull_meV_per_atom": 45, "magnetic_order": "none"}, "notes_on_the_results": {"notes": ["By Löwdin's projections, S3's p orbital along the axis of Vzz holds 1.54 electrons, and the two across it 1.44 each on average; S4's p orbital along the axis of Vzz holds 1.54 electrons, and the two across it 1.44 each on average; S5's p orbital along the axis of Vzz holds 1.54 electrons, and the two across it 1.44 each on average. These counts move charge from anions to cations, so they compare only between sites with like neighbours, and to about 0.03 electron. In our tests an imbalance of under 0.2 electron followed the gradient poorly.", "At Ba, Ta1, Ta2, Ta3 and Ta4, a coarser mesh of k-points may change the gradient by up to a quarter, or by 0.04 × 10²¹ V/m² where it is small.", "Where the asymmetry is near 1, Vzz's sign and axis say little."]}, "run_times": {"this_property": ["r²SCAN+rVV10 single point with electric field gradients, 2 runs (26 atoms): 27 s (108 k-points) and 37 s (192 k-points) on 16 vCPUs (AMD EPYC).", "r²SCAN+rVV10 single point (26 atoms, 168 k-points): 65 s on 16 vCPUs (AMD EPYC).", "Together these used 34 vCPU-minutes."]}}